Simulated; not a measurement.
{"formula": "Ti2BiS", "space_group": "R3m", "property": "optical response and colour of a metal", "method": {"name": "r²SCAN", "program": "dft", "known_error": "In our tests on 21 metals, its reflectance near 633 nm missed the measured one by 4 percentage points in the median, but by 19 to 28 in copper, TiN and AuAl₂, and in an earlier test by 38 in VN."}, "notes": ["The spectrum is that of independent particles, without local fields or spin–orbit coupling. The free electrons' damping isn't calculated, but taken as 0.1 eV. The transitions between bands are smeared by 0.1 eV, and their lifetimes, which would smooth peaks and dips, are left out.", "A reflectance is a flat surface's at normal incidence, and the colour is that of its mirror reflection in daylight. They and ε are means over polarisations. The film is free-standing and has that mean ε, and the sunlight is AM1.5G. The sphere is far smaller than the wavelength, and a value for a range is a mean over photon energy. The dip is the lowest clear local minimum from 390 to 750 nm, and its place is only rough.", "The lowest plasmon is taken as the first energy at which ε₁ rises through zero with an ε₂ under 2, or under 5 if that zero is sharp. The strongest peak of energy loss can lie far higher. Over 8 eV ε₁ often grazes zero, so the plasmon can be many eV wide, and another zero could have counted. Its energy hasn't been tested against measurement."], "structure": {"cell": {"a": 3.605, "c": 19.785}, "sites": [["Ti", "3a", 0, 0, 0], ["Ti", "3a", 0, 0, 0.21], ["Bi", "3a", 0, 0, 0.437], ["S", "3a", 0, 0, 0.606]], "relaxed_in": "r²SCAN", "starting_structure": "a calculated one from the Alexandria database"}, "values": {"unscreened_plasma_energy_of_free_electrons_eV": 3.78, "polarisation_of_plasmon_and_onset": "none, as they are those of the mean ε", "lowest_plasmon_eV": 18.89, "interband_onset_eV": null, "reflectance_percent": {"450 nm": 49, "550 nm": 50, "633 nm": 58, "650 nm": 59}, "permittivity_at_633_nm": {"ε1": -3.6, "ε2": 22}, "dip_in_reflectance": {"wavelength_nm": 410, "reflectance_percent": 47}, "interband_ε2": {"0.5 eV": 37, "0.75 eV": 34, "1 eV": 39, "1.25 eV": 33, "1.5 eV": 28, "2 eV": 21, "3 eV": 15, "5 eV": 6.4}, "plasmonic_quality_−ε1/ε2_at_633_nm": 0.16, "colour_CIELAB": {"L*": 77, "a*": 4, "b*": 3, "C*": 5}, "sunlight_absorbed_by_an_opaque_piece_percent": 43, "daylight_through_a_10_nm_film_percent": 25, "width_of_hyperbolic_range_eV": 0.0, "absorption_of_a_small_sphere_in_water_um2_per_um3": {"400 to 700 nm": 14, "700 to 1350 nm": 4.3}, "mean_interband_ε2_from_800_to_2500_nm": 34}, "ground_state": {"method": "r²SCAN", "program": "dft", "energy_above_hull_meV_per_atom": 107, "magnetic_order": "none"}, "notes_on_the_results": {"notes": ["The mean ε₁ first rises through zero at 0.63 eV, but with an ε₂ of 35 that is too damped to count as a plasmon. The lowest zero that is sharp, or has little loss, is the plasmon at 18.89 eV. By axis, the lowest plasmons are: none under 8 eV (a zero at 0.68 eV is too damped) across c and 7.00 eV (a zero at 0.54 eV is too damped) along c.", "Up to 8 eV, the mean ε₂ of the transitions between bands has local peaks of 39 at 1.0 eV and 7.0 at 7.4 eV. It is already over 1 at 0.3 eV, the lowest energy that is looked at, so no onset is given. A clear window, in which it stays under 1 just above the plasmon, is looked for only where the plasmon lies under 5 eV.", "At 633 nm, depending on the polarisation, it reflects 60% across c and 55% along c, a contrast of 5 points.", "The absorption of a small sphere of it in water has no strong, clear peak between 0.5 and 5 eV, but rises to 83 μm² per μm³ by 5 eV. The sphere's plasmon needs ε₁ near −3.5 and a small ε₂.", "From 1.07 eV to 1.78 eV, ε₁ is negative for one polarisation and positive for another, and that is the widest of several such stretches. But to count as hyperbolic it has to be larger in size than ε₂ in both, and no such range is 0.05 eV wide. Within that stretch it comes nearest at 1.25 eV, where ε is 9.7 + 31i across c and −12 + 38i along c."]}, "run_times": {"this_property": ["r²SCAN single point with independent-particle optics (4 atoms, 864 k-points, 57 bands, k·p interpolation between the k-points): 63 s on 4 vCPUs (Intel Xeon)."]}}